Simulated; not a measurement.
{"formula": "Fe2NbGa", "space_group": "P4/mmm", "property": "magnetic ordering temperature, exchange couplings and magnons", "method": {"name": "r²SCAN linear response, with a classical Monte Carlo", "program": "The DFT code and UppASD 6.0.2"}, "notes": ["The spins are turned slightly, with all the electrons free to relax, and the energy is mapped on E = −Σ J e·e over pairs of unit vectors, so a positive J favours parallel spins.", "The Curie–Weiss temperature is much rougher than an ordering temperature, and can have the wrong sign where couplings compete.", "A coupling's neighbours are the number of such pairs that an atom of its first site has, on average.", "The remaining notes are on the crystal's structure and ground state.", "r²SCAN puts the magnetic metals Cr, Fe and Co too low in energy beside many of their compounds, so one that has been made can seem unstable, most of all where that element is among its competing phases.", "r²SCAN can give a metal moments that are too large, or that the real one lacks, and can choose the wrong order."], "caution": "Some of these results are doubtful; see the notes after them.", "values": {"neel_temperature_K": 988, "mean_field_temperature_K": 1270, "curie_weiss_temperature_K": 256, "model_keeps_the_order": true, "magnon_bandwidth_meV": 712, "fastest_magnon_speed_km_per_s": 96, "slowest_magnon_speed_km_per_s": 80, "mean_spins_with_what_they_induce_μB": {"Fe": 1.79}, "chief_couplings": [{"pair": "Fe–Fe", "distance_Å": 2.93, "neighbours": 4, "spins": "parallel", "J_meV": 54.7}, {"pair": "Fe–Fe", "distance_Å": 3.17, "neighbours": 2, "spins": "opposed", "J_meV": 40.1}, {"pair": "Fe–Fe", "distance_Å": 4.15, "neighbours": 2, "spins": "parallel", "J_meV": -18.6}, {"pair": "Fe–Fe", "distance_Å": 4.15, "neighbours": 2, "spins": "parallel", "J_meV": -9.6}, {"pair": "Fe–Fe", "distance_Å": 4.32, "neighbours": 8, "spins": "opposed", "J_meV": -26.7}, {"pair": "Fe–Fe", "distance_Å": 5.22, "neighbours": 4, "spins": "opposed", "J_meV": 10.9}, {"pair": "Fe–Fe", "distance_Å": 5.22, "neighbours": 4, "spins": "opposed", "J_meV": -10.4}, {"pair": "Fe–Fe", "distance_Å": 5.87, "neighbours": 4, "spins": "parallel", "J_meV": -6.7}, {"pair": "Fe–Fe", "distance_Å": 6.34, "neighbours": 2, "spins": "parallel", "J_meV": 8.5}]}, "structure": {"cell": {"a": 4.15, "c": 3.168}, "sites": [["Fe", "2e", 0, 0.5, 0.5], ["Nb", "1a", 0, 0, 0], ["Ga", "1c", 0.5, 0.5, 0]], "relaxed_in": "r²SCAN", "starting_structure": "a calculated one from the Open Quantum Materials Database"}, "ground_state": {"method": "r²SCAN", "program": "dft", "energy_above_hull_meV_per_atom": 131, "magnetic_order": "antiferromagnetic"}, "notes_on_the_results": {"notes": ["In this calculation it is a metal.", "All of one atom's couplings add up to: Fe +328 meV. In such a sum each counts as positive where it favours this order. The model fades them out between 12 and 24 Å, and each sum is of the faded ones, though the chief couplings are given whole. In the model, parallel spins lie 131 meV per spin above this order, with the structure held.", "In the model this order is stable against every small turn, so no spiral, canting or other order lies lower.", "Couplings that oppose this order cancel 47% of those that favour it. The Monte Carlo's figure is sensitive to errors in that share.", "The magnons are from linear spin-wave theory without anisotropy. The higher magnons would be broadened by the electrons' spin flips.", "The response is on a k-mesh of 864 points, with a smearing of 0.1 eV.", "A metal's distant couplings converge slowly. In our test on 142 metals of up to 16 atoms, by the force theorem, a k-mesh 1.5 times as fine, with the couplings faded out by 36 Å, changed the mean-field temperature by a median 1%. It changed those stiffnesses and magnon speeds that we would give as values by a median 3%, and one in ten by over 14%, and it reversed the order's stability against small turns in 9 of the metals.", "The remaining notes are on the crystal's structure and ground state.", "Another structure of this formula, one from the Materials Project in space group Fm-3m, lies 40 meV per atom below the crystal."]}, "run_times": {"this_property": ["r²SCAN single point (8 atoms, 150 k-points, spin-polarised, light settings): 9 s on 4 vCPUs (Intel Xeon).", "r²SCAN single point with exchange couplings (8 atoms, 864 k-points, spin-polarised): 9.3 min on 4 vCPUs (Intel Xeon).", "UppASD, classical Heisenberg Monte Carlo temperature scan with the model's ground state and spin waves (4 spins and 4,212 couplings per cell, supercells of some thousands of spins): 9.5 min on 4 vCPUs (AMD EPYC).", "Together these used 76 vCPU-minutes."]}}